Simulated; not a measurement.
{"formula": "Sr3Al2HfO8", "space_group": "P-3m1", "property": "band gap", "method": {"name": "HSE06, without phonons or spin–orbit coupling, but for the values that name the coupling", "program": "dft", "known_error": "In our tests on crystals other than halides to which it gave 4 to 6 eV, HSE06 missed 14 measured band gaps by 0.4 eV on average, nearly always too narrow, and 28 edges of absorption by as much, either way."}, "notes": ["The change that spin–orbit coupling makes to the gap is from HSE06 made self-consistent with it."], "values": {"band_gap_eV": 5.22, "gap_type": "indirect", "valence_top_at": "K", "conduction_bottom_at": "Γ", "least_direct_gap_eV": 5.31, "least_direct_gap_at": "Γ", "band_gap_with_spin_orbit_eV": 5.22, "least_direct_gap_with_spin_orbit_eV": 5.3}, "structure": {"cell": {"a": 5.619, "c": 7.082}, "sites": [["Sr", "1a", 0, 0, 0], ["Sr", "2d", "1/3", "2/3", 0.3427], ["Al", "2d", "1/3", "2/3", 0.7868], ["Hf", "1b", 0, 0, 0.5], ["O", "2d", "1/3", "2/3", 0.0256], ["O", "6i", 0.1695, 0.8305, 0.6754]], "relaxed_in": "r²SCAN", "starting_structure": "a calculated one from the Alexandria database"}, "ground_state": {"method": "r²SCAN", "program": "dft", "energy_above_hull_meV_per_atom": 68, "band_gap_eV": 4.35, "band_gap_with_spin_orbit_eV": 4.35, "magnetic_order": "none"}, "run_times": {"this_property": ["HSE06 single point with band energies (14 atoms, 36 k-points, bands at 3 k-points): 16 s on 16 vCPUs (AMD EPYC).", "HSE06 single point (14 atoms, 18 k-points): 8 s on 16 vCPUs (AMD EPYC).", "HSE06+SOC single point (14 atoms, 18 k-points): 29 s on 16 vCPUs (AMD EPYC).", "Together these used 14 vCPU-minutes."]}}